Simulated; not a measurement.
{"step": "MoF5* → MoF4* + F*", "face": "tetragonal MoSi₂(112)", "about": "Part of a network of reactions for the thermal atomic layer deposition of MoSi2 on itself. The slab was cut from the crystal at rev-vdW-DF2's lattice (a = 3.215, c = 7.867 Å), and is 8.3 Å thick, with its lowest 57% of atoms held and Si outermost. In rev-vdW-DF2 it had the lowest surface energy of 19 endings of 9 low-index faces that aren't polar, each in its smallest cell, at chemical potentials midway between those of the film's equilibria with its two neighbouring solids. In rev-vdW-DF2's tests of this slab with Cl, CO and an adatom, a finer k-mesh than the energies' moved an energy of adsorption by up to 0.02 eV (1.8%), a wider cell (where the site was the same) by 0.03 eV (2.3%), and more held layers by 0.09 eV (7.4%), where the percentages are of those energies' mean size. Its outer atoms shift off their symmetric places, in patterns that lie within 0.02 eV a cell of one another. The film is taken to be this form of the crystal, though it may grow in another, or be amorphous.", "method": "Plane-wave PAW DFT in our DFT code. rev-vdW-DF2 made the structures and vibrations, from starts that learned potentials proposed, and r²SCAN+rVV10, optB88-vdW and RPBE are single points on those structures. optB88-vdW is close kin to rev-vdW-DF2, so their agreement shows little, and RPBE has no dispersion, so it binds large fragments too weakly. A star marks what is adsorbed. Each fragment is alone in its cell on a clean face, where a film that grows is crowded and rough. Energies are electronic, with no zero-point energy unless they say so. The slab is Mo24Si60, with its lowest 48 atoms held, in a cell of 1.24 nm² by 25 Å, with a dipole correction. Its k-mesh is 2×2 shifted for structures and 3×3 for energies, which are extrapolated from a Gaussian smearing of 0.2 eV. Each energy had a search for lower electronic states. rev-vdW-DF2's also tested for a magnet, and the other methods have spin only where it found one. Wavenumbers are with the slab held still, so by the reduced mass the stretch of a bond to one of its atoms is too low, by up to about half where that atom is much the lighter. Reactants and products are each at their lowest found, and apart, from runs that aren't among those timed here. For a metal complex that any cycle doses, a whole silane, H2, O2, O3 and N2O, that is only among the forms in which it lands from the gas. Free molecules and solids were relaxed in rev-vdW-DF2 too, in cells and meshes of their own, and each method has one cutoff for them and the slab. Atoms count as bonded within 1.22 times the sum of their covalent radii plus 0.1 Å, and hollows of different stacking aren't told apart.", "search": "The learned potential PET-MAD began 18 scans and 40 guesses with the bonds half made, and refined the lowest, which it also tried at 24 other places. Another learned potential climbed from 32 copies of the lowest tops. DFT tried 3 of the lowest paths, and a lower one may exist. Moves between sites and conformers are taken to be faster than the step. One calculator jumped between all these structures, which is the likely cause of any warning on its trajectory's energy.", "known_errors": ["Against 15 barriers of small molecules on Ru, Rh, Ir and NiAl, derived from measurements (three are those of functionals that match molecular beams, one of them RPBE), the mean absolute error was 0.41 eV (46% of the mean size) in rev-vdW-DF2, 0.50 (55%) in r²SCAN+rVV10, 0.35 (39%) in optB88-vdW and 0.16 (18%) in RPBE. On average rev-vdW-DF2 put the 7 from the gas 0.56 eV (77%) too low, the 5 splittings on the surface 0.29 eV (31%) too low and the 3 recombinations 0.28 eV (22%) too high. In rev-vdW-DF2, 29 differences between them of over 0.2 eV (0.87 on average) were 58% off, and 86% had the right sign. So rev-vdW-DF2 missed our pass mark (0.2 eV and 25%, with differences under 50% off and 85% right in sign). RPBE met it. Trends between faces are barely tested. No measured case had a halogen, a precursor or a large ligand, or was on Mo or a silicide.", "In all 26 whole reactions that were checked against tabulated enthalpies (of metal halides, carbonyls and RuO₄), all four methods put the way from the gaseous precursor to the film too far uphill, by a mean 1.6 to 1.9 eV a molecule (47% to 57% of the mean size). Their spread doesn't show this error, and how it's shared among the steps is unknown.", "A random 162 steps were searched again on PET-MAD alone, about three times as hard and from another seed. In rev-vdW-DF2 its top was over 0.1 eV lower (about 14% of a typical barrier) in 24, and that much higher in 11. Only 10 of the lower ones were converged saddles that lead to the products, and those were at most 0.5 eV lower.", "As a test of the program alone, VASP made r²SCAN+rVV10 single points on the same structures for 1099 steps of smaller fragments without spin. Its barriers differed from our DFT code's by a mean 0.004 eV (0.6% of their mean size), and by at most 0.03."], "outcome": "The top is a saddle that was converged on DFT's forces, with a negative curvature along its mode. DFT relaxations from its two sides gave the structures before and after it. Those could stop at 0.05 eV/Å, so either may be a shelf and no true minimum.", "top_above_the_reactants_eV": {"rev-vdW-DF2": 0.16, "r²SCAN+rVV10": 0.27, "optB88-vdW": 0.16, "RPBE": 0.19, "range": "0.11 eV, 56% of their mean size (0.11 eV without RPBE)"}, "top_above_the_free_molecule_eV": {"rev-vdW-DF2": -2.59, "r²SCAN+rVV10": -3.14, "optB88-vdW": -2.71, "RPBE": -1.54, "range": "1.60 eV, 64% of their mean size (0.55 eV without RPBE)", "signs": "agree"}, "reaction_energy_eV": {"rev-vdW-DF2": -0.96, "r²SCAN+rVV10": -0.97, "optB88-vdW": -0.94, "RPBE": -1.08, "range": "0.14 eV, 14% of their mean size (0.03 eV without RPBE)", "signs": "agree"}, "rates": {"about": "By transition-state theory, at kT/h over the highest in free energy of the top and the two sides, with no tunnelling, diffusion or count of equivalent paths. Where two fragments meet, a constant is per site, and is to be multiplied by both coverages. The adsorbate's atoms vibrate harmonically on a rigid slab, with imaginary modes and those under 50 cm⁻¹ raised to that, which understates the entropy of what is loosely bound.", "°C": [200, 300, 400], "forward": {"rev-vdW-DF2_zero_point_change_to_the_top_eV": -0.01, "rev-vdW-DF2_prefactor_over_the_top_at_300_°C_per_s": "3.4e+12", "log10_rate_constant_per_s": {"rev-vdW-DF2": [10.9, 11.2, 11.4], "r²SCAN+rVV10": [9.8, 10.3, 10.6], "optB88-vdW": [10.9, 11.2, 11.4], "RPBE": [10.5, 10.9, 11.2], "range": [1.1, 0.9, 0.8], "range_without_RPBE": [1.1, 0.9, 0.8]}}, "backward": {"rev-vdW-DF2_zero_point_change_to_the_top_eV": -0.01, "rev-vdW-DF2_prefactor_over_the_top_at_300_°C_per_s": "1.2e+12", "log10_rate_constant_per_s": {"rev-vdW-DF2": [0.2, 2.3, 3.7], "r²SCAN+rVV10": [-1.1, 1.2, 2.8], "optB88-vdW": [0.4, 2.5, 3.9], "RPBE": [-1.4, 1.0, 2.6], "range": [1.8, 1.5, 1.3], "range_without_RPBE": [1.5, 1.3, 1.1]}}, "from_the_gas": {"about": "Of an ideal gas that is trapped at every collision, and then either leaves or takes this step, on 15 sites a nm².", "collisions_per_site_and_s_at_10_Pa": [5800.0, 5300.0, 4900.0], "log10_chance_per_collision": {"rev-vdW-DF2": [0.0, 0.0, 0.0], "r²SCAN+rVV10": [0.0, 0.0, 0.0], "optB88-vdW": [0.0, 0.0, 0.0], "RPBE": [0.0, 0.0, 0.0], "range": [0.0, 0.0, 0.0], "range_without_RPBE": [0.0, 0.0, 0.0]}}}, "in_rev-vdW-DF2": {"apart": {"MoF5*": "Mo to 1 Mo and 2 Si; F to 1 Si (×3)", "MoF4*": "Mo to 1 Mo and 2 Si; F to 1 Si (×2)", "F*": "F to 1 Si"}, "along_the_path": {"before": {"eV_against_the_top_on_the_structures_mesh": -0.15, "parting_Mo1–F4_Å": 2.29, "bonded": "Mo to 1 Mo and 2 Si; F to 1 Si (×3)"}, "top": {"eV_against_the_top_on_the_structures_mesh": 0.0, "parting_Mo1–F4_Å": 2.96, "bonded": "Mo to 1 Mo and 3 Si; F to 1 Si (×3)"}, "after": {"eV_against_the_top_on_the_structures_mesh": -0.39, "parting_Mo1–F4_Å": 3.39, "bonded": "Mo to 1 Mo and 3 Si; F to 1 Si (×3)"}}, "at_the_top": {"bonds_to_the_slab_Å": {"Mo1–Mo(s)": [2.76], "Mo1–Si(s)": [2.86, 2.91, 3.03], "F2–Si(s)": [1.72], "F4–Si(s)": [1.66], "F6–Si(s)": [1.79]}, "own_bonds_Å": {"Mo1–F2": 2.24, "Mo1–F3": 1.87, "Mo1–F5": 1.88, "Mo1–F6": 2.13}, "bader_charge_e": -2.0, "bader_charges_e": {"Mo1": 1.71, "F2": -0.83, "F3": -0.57, "F4": -0.88, "F5": -0.61, "F6": -0.81}, "work_function_eV": {"clean": 4.58, "with_it": 5.26}, "d_band_centre_of_the_bonded_atoms_when_clean_eV": -0.28, "moment_of_the_cell_μB": 1.73, "largest_move_of_a_slab_atom_Å": 0.39, "wavenumbers_cm-1": "45i 79 87 94 112 127 144 169 186 198 211 261 312 407 486 564 609 644", "structure_Å": "Mo1 0.00 0.00 1.62; F2 -1.21 -1.89 1.73; F3 0.73 -0.70 3.19; F4 2.31 -1.84 1.45; F5 -1.69 0.74 1.98; F6 1.80 1.13 1.66; Mo(s) 0.33 -0.44 -1.09; Si(s) -0.48 1.94 -0.43; Si(s) 2.38 0.92 -0.01; Si(s) -1.09 -2.19 0.04; Si(s) 2.67 -1.47 -0.13"}}, "notes": ["Past the top further bonds part, to give MoF3* + 2 F*, so the path doesn't end at the equation's products, and any backward rate follows only from detailed balance."], "run_times": ["a search for a fragment's poses with the learned potential PET-MAD (90 atoms): 601 s on 16 vCPUs (AMD EPYC).", "a search for a step's saddles with the learned potential PET-MAD (90 atoms): 880 s on 16 vCPUs (AMD EPYC).", "rev-vdW-DF2 search for a saddle and its ends in our DFT code, with the learned potential PET-MAD choosing the steps, 2 runs (90 atoms): 586 to 1,092 s each on 16 vCPUs (AMD EPYC).", "rev-vdW-DF2 relaxation of a slab in our DFT code (84 atoms): 23 s on 16 vCPUs (AMD EPYC).", "rev-vdW-DF2 single point on a slab in our DFT code, with a search for lower electronic states, 3 runs (84 to 90 atoms): 16 to 212 s each on 16 vCPUs (AMD EPYC).", "r²SCAN+rVV10 single point on a slab in our DFT code, with a search for lower electronic states, 2 runs (84 to 90 atoms): 92 to 231 s each on 16 vCPUs (AMD EPYC).", "optB88-vdW single point on a slab in our DFT code, with a search for lower electronic states, 2 runs (84 to 90 atoms): 29 to 128 s each on 16 vCPUs (AMD EPYC).", "RPBE single point on a slab in our DFT code, with a search for lower electronic states, 2 runs (84 to 90 atoms): 41 to 111 s each on 16 vCPUs (AMD EPYC).", "searches for saddles and their ends with a learned potential, and not DFT (90 atoms): 31 s on one shared H100.", "rev-vdW-DF2 force constants of an adsorbate by finite differences in our DFT code (90 atoms): 431 s on 16 vCPUs (AMD EPYC)."]}